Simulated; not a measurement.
{"formula": "ZnReF6", "space_group": "R-3", "property": "refractive index and optical absorption", "method": {"name": "r²SCAN by independent particles, moved to HSE06's gap, without excitons, local fields, phonons or spin–orbit coupling", "program": "dft", "known_error": "We have no test on magnets, and in our tests on 54 other crystals with direct gaps over 1.2 eV, it missed the refractive index measured below the gap by 3% on average."}, "notes": ["In a magnet one shift for all transitions is crude, and those within an ion's own shell, which colour many such crystals, are missing. If p, d or f levels of Re form a band edge, spin–orbit coupling mixes them, which can brighten a weak or forbidden transition, though not one that parity forbids.", "Spin–orbit coupling, which is left out, may change the gap and this spectrum.", "The onsets share the error of HSE06's gap. In our one test on a magnet of a 4d or 5d metal HSE06's gap was about 2 eV wider than the measured one, and in 44 magnetic insulators of 3d metals it missed by 0.7 eV on average.", "The remaining notes are on the crystal's structure and ground state.", "With spin–orbit coupling a gap in r²SCAN is usually too narrow, so it needn't be nearer the real one than the gap without.", "The magnetic orders were compared without spin–orbit coupling, which is strong on Re, and can change which is lowest.", "r²SCAN can choose the wrong magnetic order, or give one to a crystal that really has none."], "caution": "Some of these results are doubtful; see the notes after them.", "values": {"refractive_index_at_long_wavelengths": 1.58, "electronic_permittivity": 2.51, "refractive_index_at_589_nm": 1.6, "birefringence_at_long_wavelengths": 0.009, "birefringence_at_589_nm": 0.01, "abbe_number": 58, "onset_of_direct_absorption_at_1_per_μm_eV": 4.23, "onset_above_band_gap_eV": 0.18, "onset_of_direct_absorption_at_10_per_μm_eV": 7.28, "direct_absorption_at_589_nm_per_μm": 0, "efficiency_of_an_ideal_solar_cell_0.5_μm_thick_by_direct_absorption_percent": 0.0}, "structure": {"cell": {"a": 5.08, "c": 13.919}, "sites": [["Zn", "3a", 0, 0, 0], ["Re", "3b", 0, 0, 0.5], ["F", "18f", 0.0059, 0.3688, 0.2488]], "relaxed_in": "r²SCAN", "starting_structure": "a calculated one, made by putting other elements into a structure from the Materials Project or the Crystallography Open Database and relaxing it with the learned potential PET-OMat"}, "ground_state": {"method": "r²SCAN", "program": "dft", "energy_above_hull_meV_per_atom": 0, "magnetic_order": "antiferromagnetic"}, "notes_on_the_results": {"notes": ["Every transition is moved up by 1.50 eV, which makes the least direct gap 4.07 eV, as in HSE06. The band gap in HSE06 is 4.05 eV, and without phonons nothing is absorbed between the two.", "The transition across r²SCAN's least direct gap is forbidden or nearly so: its Kane energy 2|p|²/m is under 0.01 eV. No transition at that point up to 3.0 eV higher has a mean Kane energy of 1 eV.", "The polarisations' onsets lie close together: their spread, from where one reaches 1 per μm to where all do, is 0.06 eV.", "Up to 11 eV, the mean ε₂, smoothed by 0.1 eV, has 5 peaks, of which the lowest in energy and the most prominent are 0.19 at 4.3 eV, 1.2 at 7.4 eV, 3.0 at 8.4 eV and 2.8 at 10.4 eV.", "The order of its spins splits polarisations that the given structure makes alike, so the spread of the onsets is unsure, and the birefringence may owe something to that order.", "The remaining notes are on the crystal's structure and ground state.", "Without a U, the gap in r²SCAN of a compound with moments on an open d shell can be several times too narrow."]}, "run_times": {"this_property": ["HSE06 single point (16 atoms, 32 k-points, spin-polarised): 54 s on 16 vCPUs (Intel Xeon).", "r²SCAN single point with independent-particle optics (16 atoms, 256 k-points, 125 bands, k·p interpolation between the k-points, spin-polarised): 96 s on 16 vCPUs (Intel Xeon).", "r²SCAN single point with independent-particle optics (16 atoms, 256 k-points, 1 k-point for the optics, 35 empty bands, spin-polarised): 54 s on 16 vCPUs (Intel Xeon).", "Together these used 54 vCPU-minutes."]}}